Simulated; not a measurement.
{"formula": "Li2SnO3", "space_group": "C2/c", "property": "Mössbauer parameters", "of": {"nucleus": "119Sn"}, "method": {"name": "r²SCAN", "program": "dft", "known_error": "In our tests its isomer shifts missed 27 measured ones by 0.12 mm/s on average, and its splittings were typically a quarter off, and too large for tin(II)."}, "notes": ["The parameters are for atoms at rest. Velocities are for the γ ray of 23.87 keV. The splitting has the sign of eQVzz, for the excited level's tabulated quadrupole moment Q of −132 mb (Stone, IAEA, INDC(NDS)-0833, 2021). A site's number counts its element's sites in the structure's order.", "The isomer shift is against CaSnO₃ or SnO₂, from the density at the nucleus by a straight line that is fitted to the measured shifts of 27 sites. How well it ranks similar crystals hasn't been tested.", "Spin–orbit coupling is left out, which can move the gradients at and beside Sn. In our tests it moved some heavy elements' by next to nothing, and Bi's in Bi₂Se₃ by over half.", "The remaining notes are on the crystal's structure and ground state.", "The gap in r²SCAN is typically 20 to 30% too narrow, by our tests."], "structure": {"cell": {"a": 5.287, "b": 9.182, "c": 9.984, "beta": 100.33}, "sites": [["Li", "4c", 0.25, 0.25, 0], ["Li", "4e", 0, 0.5852, 0.25], ["Li", "8f", 0.2354, 0.4222, 0.4991], ["Sn", "4e", 0, 0.2497, 0.25], ["Sn", "4e", 0, 0.9172, 0.25], ["O", "8f", 0.1108, 0.0832, 0.1331], ["O", "8f", 0.1346, 0.4076, 0.1305], ["O", "8f", 0.1362, 0.2404, 0.6331]], "relaxed_in": "r²SCAN", "starting_structure": "a calculated one from the Materials Project"}, "values": {"sites": {"Sn1": {"isomer_shift_mm_per_s": 0.21, "quadrupole_splitting_mm_per_s": -0.25, "Vzz_1e21_V_per_m2": 2.93, "asymmetry": 0.51, "Vzz_axis": "along c"}, "Sn2": {"isomer_shift_mm_per_s": 0.21, "quadrupole_splitting_mm_per_s": -0.28, "Vzz_1e21_V_per_m2": 3.19, "asymmetry": 0.53, "Vzz_axis": "at 67° to its shortest bond (to O)"}}, "mean_isomer_shift_mm_per_s": 0.21}, "ground_state": {"method": "r²SCAN", "program": "dft", "energy_above_hull_meV_per_atom": 0, "magnetic_order": "none"}, "notes_on_the_results": {"notes": ["By Löwdin's projections, Sn1's valence shell holds 0.82 s and 1.56 p electrons, of which the p orbital along the axis of Vzz holds 0.52 electrons, and the two across it 0.52 each on average; Sn2's valence shell holds 0.82 s and 1.56 p electrons, of which the p orbital along the axis of Vzz holds 0.52 electrons, and the two across it 0.52 each on average. These counts move charge from anions to cations, so they compare only between sites with like neighbours, and to about 0.03 electron. In our tests an imbalance of under 0.2 electron followed the gradient poorly. In a few test crystals an s electron was worth about +3.6 mm/s of shift, and a p electron −0.4."]}, "run_times": {"this_property": ["r²SCAN single point with electric field gradients (24 atoms, 144 k-points): 7 s on 16 vCPUs (AMD EPYC).", "r²SCAN single point (24 atoms, 144 k-points): 12 s on 16 vCPUs (AMD EPYC).", "Together these used 5.1 vCPU-minutes."]}}